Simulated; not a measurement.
{"material": "amorphous SiO₂/largely crystalline HfO₂ with an oxide layer of Ge, at 3.6×10¹⁴ cations/cm²", "family": "thinner and thicker dipole layers between amorphous silica and largely crystalline hafnia", "design": {"dopant": "Ge", "codopant": null, "share": 50, "cations": 4}, "added_cations_1e14_per_cm2": {"Ge": 3.63}, "method": "Learned potentials made this structure. NEP89 quenched the two films, and PET-MAD relaxed them, and then, with every mass set to 25 u, melted the middle of the stack at 5000 K, held it at 3200 K for 4.5 ps, cooled it to 1400 K in 9 ps and then to 100 K, and relaxed it. r²SCAN at 500 eV (PAW, Γ point, dipole correction) then relaxed it for up to 12 steps, towards 0.12 eV/Å. Atoms tagged 0 stayed where the potentials put them, and those tagged 2 moved as one body. The undoped stacks' and crystalline oxides' values were calculated beforehand in the DFT code, with the same PAW files. A threshold shift is the vacuum step of a blank, which is the same stack with a layer of HfO₂, less this stack's. The blank's layer has as many cations as this one. What HSE06 adds to the blank is taken from a blank with eight. No cell was tested for whether bonds still join the silica to the hafnia.", "check_against_measurements": "At this dose the method failed its check. With La, Al and Y, mean shifts from the blank were 0.165 V off, where predicting no shift gives 0.166, though the three came out in the measured order. From the stack with no layer, which wasn't the check's zero, they were 0.05 V off. The measured values were interpolated or scaled from other doses, and the other elements and quantities are unchecked at this one. No measured shift was compared for Ge.", "limits": "There is no silicon channel, gate metal or fixed charge, and the layer was put at the interface by hand. The potentials have no explicit long-range electrostatics. PET-MAD's energies favour large dipoles more than r²SCAN's do, so it probably exaggerates differences between layers. The slab's free faces can set its gap. The melt's height is fixed by an assumed volume for each oxide, which the added thickness mostly repeats.", "note": "This is one small glass. Its step scatters from glass to glass by 0.6 to 1.2 V, depending on the layer, so only the mean of many is a prediction. A state's shares are as the DFT code divides it among the atoms, and another division would give other shares.", "zero_of_the_shifts": "The blank only adds HfO₂ to HfO₂, which should shift nothing, yet its vacuum step lies 0.21 ± 0.05 V from that of the stack with no layer, for an unknown cause. So the zero of these shifts is unsure by about that much, and those from the blank were mostly more negative than the measured ones.", "threshold_shift_of_all_cells_V": {"mean": 0.013, "standard_error": 0.075, "cells": 125, "mean_from_the_stack_with_no_layer": 0.232}, "r2SCAN": {"vacuum_step_hafnia_less_silica_eV": -1.284, "slab_gap_eV": 4.192, "highest_filled_state_shares": {"O": 0.95, "Si": 0.0, "Hf": 0.05, "Ge": 0.0}, "lowest_empty_state_shares": {"O": 0.51, "Si": 0.02, "Hf": 0.38, "Ge": 0.09}, "threshold_shift_V": -0.422, "largest_force_left_eV_per_angstrom": 0.242, "dopants": {"Ge": {"effective_coordination_number": 4.24, "oxygen_bond_angstrom": 1.777, "share_of_its_oxygens_on_Si": 0.18, "share_of_its_oxygens_on_Hf": 0.88}}, "Si_O_Si_bridges": 43, "oxygens_on_one_Si": 10, "O_O_bonds": 0}, "structure_from_the_learned_potentials": {"cell_angstrom": [10.5, 10.5, 28.0], "elements": "O O O O O Si Si O Si Si Si Si O O O O O O Si O O O Si O Si Si O Si Si O O O O O O Si O O O O Si O O O O Si Si Si O O O Si Si Si O O O O O O O Si O O O Si O O Si Si O O Hf Hf O Hf Hf O Hf O O O O O Hf O O O O Hf O O Hf Hf Hf Hf Hf O Hf O O Hf Hf O O O O O O O O Hf O O Hf O Hf O O O O O Hf O O Hf O O O O O Hf O O O O Hf O Hf O O O Hf O Ge O O O Ge Ge Ge O O O O O", "tags": "111000101010110100111100010011000101110011101011010100111101110001110000212121122211121111122121111122212111222222222221211111122122211121121222111111111111", "positions_angstrom": [[7.448, 0.76, 9.849], [1.075, 8.007, 9.535], [8.588, 9.894, 13.122], [3.056, 2.138, 5.407], [9.836, 2.84, 7.7], [6.588, 8.017, 8.657], [8.237, 8.349, 13.507], [6.633, 6.939, 7.452], [2.686, 8.202, 9.409], [5.746, 5.693, 6.964], [8.158, 3.763, 12.15], [9.728, 3.36, 6.145], [0.681, 9.927, 12.806], [6.666, 1.985, 16.612], [7.892, 8.933, 8.502], [1.385, 3.145, 11.934], [4.562, 0.267, 6.574], [6.863, 2.815, 7.64], [7.773, 6.589, 10.946], [9.437, 3.699, 11.128], [7.154, 2.454, 11.946], [6.556, 7.17, 10.033], [1.737, 2.535, 6.241], [1.404, 1.349, 7.317], [3.181, 6.99, 6.82], [0.269, 6.621, 9.943], [0.522, 5.616, 8.649], [4.098, 9.515, 7.441], [9.776, 10.358, 12.126], [3.26, 0.375, 12.911], [2.936, 9.624, 8.592], [5.341, 8.984, 8.33], [10.031, 4.957, 6.271], [9.823, 1.448, 12.072], [1.696, 6.51, 6.419], [0.088, 2.558, 11.177], [3.526, 7.991, 10.79], [2.471, 8.346, 13.067], [3.284, 7.019, 8.455], [5.412, 4.876, 8.326], [4.868, 0.082, 12.84], [0.524, 1.866, 9.792], [7.449, 5.131, 11.609], [1.871, 3.975, 7.009], [4.241, 6.406, 13.03], [6.883, 3.196, 6.045], [3.888, 7.836, 12.366], [1.419, 3.642, 13.483], [3.531, 8.483, 6.318], [2.906, 3.923, 13.973], [0.426, 2.668, 5.285], [2.127, 9.914, 13.565], [5.512, 3.273, 8.44], [0.095, 1.511, 8.272], [9.137, 6.679, 10.07], [6.959, 8.402, 14.48], [0.808, 6.383, 11.457], [9.58, 7.626, 14.039], [6.562, 4.777, 5.916], [5.37, 0.615, 11.407], [9.452, 9.774, 10.631], [8.548, 10.178, 9.315], [9.449, 0.382, 8.175], [4.343, 6.039, 6.24], [8.344, 2.953, 5.437], [6.422, 1.618, 10.752], [5.594, 2.729, 9.932], [4.979, 8.954, 12.795], [0.892, 5.282, 7.111], [4.426, 1.811, 6.198], [4.299, 2.592, 7.621], [5.72, 2.302, 5.35], [7.345, 1.802, 22.285], [0.394, 2.942, 18.585], [2.092, 0.659, 22.704], [8.917, 5.62, 17.546], [3.845, 1.809, 22.285], [5.594, 6.81, 18.488], [9.296, 0.016, 17.315], [2.09, 5.912, 22.712], [0.342, 3.062, 20.706], [9.092, 8.352, 22.654], [4.197, 4.282, 16.889], [0.514, 9.228, 16.993], [3.742, 2.892, 18.521], [5.597, 0.658, 22.708], [5.773, 3.777, 14.326], [5.349, 6.312, 15.882], [7.446, 9.812, 17.006], [7.281, 2.886, 18.551], [8.936, 1.665, 18.433], [0.34, 5.588, 20.898], [3.84, 7.062, 22.282], [2.141, 0.255, 17.087], [9.093, 9.72, 21.176], [6.975, 2.245, 14.59], [7.499, 8.242, 18.655], [5.494, 4.206, 19.067], [0.772, 6.833, 13.443], [8.729, 6.774, 19.055], [9.09, 5.91, 22.715], [0.342, 1.805, 22.285], [5.594, 9.723, 21.18], [10.477, 6.438, 16.841], [5.592, 5.914, 22.712], [4.973, 8.898, 16.63], [10.081, 3.773, 16.738], [2.037, 4.134, 18.981], [7.345, 0.337, 20.887], [5.592, 3.101, 22.659], [9.093, 3.097, 22.668], [2.092, 9.726, 21.176], [2.089, 8.354, 22.648], [0.342, 8.314, 20.695], [7.343, 7.059, 22.284], [0.342, 0.34, 20.89], [9.092, 4.469, 21.193], [7.352, 3.06, 20.706], [5.589, 8.355, 22.654], [2.045, 1.704, 18.646], [3.843, 8.314, 20.696], [8.819, 1.341, 15.409], [4.374, 5.038, 14.539], [2.732, 9.683, 18.652], [7.138, 4.545, 17.228], [5.654, 0.369, 17.376], [2.574, 7.156, 17.736], [7.347, 8.309, 20.698], [3.841, 5.587, 20.899], [3.894, 1.29, 16.948], [3.846, 0.34, 20.892], [5.592, 4.475, 21.19], [2.094, 3.1, 22.66], [5.678, 9.476, 19.033], [9.109, 4.148, 19.048], [0.429, 1.396, 16.865], [0.341, 7.061, 22.282], [7.641, 7.232, 16.814], [4.001, 8.155, 18.593], [9.091, 0.654, 22.706], [9.005, 9.544, 19.025], [7.344, 5.586, 20.898], [2.09, 4.473, 21.189], [3.844, 3.062, 20.703], [6.237, 7.853, 15.926], [8.424, 3.524, 13.739], [5.762, 0.76, 14.012], [5.606, 1.696, 18.894], [5.517, 5.286, 17.551], [1.233, 7.568, 16.69], [10.136, 2.464, 15.571], [0.836, 2.391, 14.354], [7.8, 7.612, 12.169], [2.167, 10.149, 15.137], [1.846, 7.164, 15.113], [0.512, 4.933, 13.78]]}, "structure_after_r2SCAN": {"cell_angstrom": [10.5, 10.5, 28.0], "elements": "O O O O O Si Si O Si Si Si Si O O O O O O Si O O O Si O Si Si O Si Si O O O O O O Si O O O O Si O O O O Si Si Si O O O Si Si Si O O O O O O O Si O O O Si O O Si Si O O Hf Hf O Hf Hf O Hf O O O O O Hf O O O O Hf O O Hf Hf Hf Hf Hf O Hf O O Hf Hf O O O O O O O O Hf O O Hf O Hf O O O O O Hf O O Hf O O O O O Hf O O O O Hf O Hf O O O Hf O Ge O O O Ge Ge Ge O O O O O", "tags": "111000101010110100111100010011000101110011101011010100111101110001110000212121122211121111122121111122212111222222222221211111122122211121121222111111111111", "positions_angstrom": [[7.486, 0.818, 9.848], [1.023, 8.015, 9.473], [8.55, 9.905, 13.099], [3.056, 2.138, 5.407], [9.836, 2.84, 7.7], [6.588, 8.017, 8.657], [8.108, 8.358, 13.408], [6.633, 6.939, 7.452], [2.634, 8.2, 9.372], [5.746, 5.693, 6.964], [8.19, 3.774, 12.183], [9.728, 3.36, 6.145], [0.598, 9.634, 12.65], [6.281, 2.092, 16.445], [7.892, 8.933, 8.502], [1.374, 3.189, 11.895], [4.562, 0.267, 6.574], [6.863, 2.815, 7.64], [7.737, 6.595, 10.91], [9.414, 3.622, 11.126], [7.17, 2.456, 12.014], [6.497, 7.09, 9.978], [1.737, 2.535, 6.241], [1.404, 1.349, 7.317], [3.181, 6.99, 6.82], [0.22, 6.634, 9.914], [0.522, 5.616, 8.649], [4.098, 9.515, 7.441], [9.734, 10.294, 12.079], [3.124, 0.269, 12.61], [2.936, 9.624, 8.592], [5.341, 8.984, 8.33], [10.031, 4.957, 6.271], [9.928, 1.376, 12.099], [1.696, 6.51, 6.419], [0.108, 2.523, 11.179], [3.448, 7.984, 10.746], [2.486, 8.27, 13.071], [3.284, 7.019, 8.455], [5.412, 4.876, 8.326], [4.738, 0.035, 12.697], [0.532, 1.848, 9.788], [7.512, 5.166, 11.691], [1.871, 3.975, 7.009], [4.156, 6.315, 12.89], [6.883, 3.196, 6.045], [3.85, 7.769, 12.288], [1.517, 3.62, 13.459], [3.531, 8.483, 6.318], [3.056, 3.557, 13.847], [0.426, 2.668, 5.285], [2.041, 9.851, 13.399], [5.512, 3.273, 8.44], [0.095, 1.511, 8.272], [9.082, 6.657, 10.007], [6.812, 8.498, 14.327], [0.703, 6.427, 11.44], [9.362, 7.485, 13.907], [6.562, 4.777, 5.916], [5.396, 0.611, 11.35], [9.41, 9.744, 10.59], [8.531, 10.191, 9.295], [9.449, 0.382, 8.175], [4.343, 6.039, 6.24], [8.344, 2.953, 5.437], [6.449, 1.648, 10.76], [5.644, 2.78, 9.952], [4.922, 8.919, 12.684], [0.892, 5.282, 7.111], [4.426, 1.811, 6.198], [4.299, 2.592, 7.621], [5.72, 2.302, 5.35], [6.905, 1.992, 22.068], [-0.03, 3.13, 18.333], [1.652, 0.849, 22.488], [8.521, 5.822, 17.383], [3.404, 1.999, 22.068], [5.208, 6.969, 18.254], [8.903, 0.278, 17.134], [1.649, 6.102, 22.496], [-0.098, 3.252, 20.489], [8.652, 8.542, 22.437], [3.873, 4.467, 16.572], [0.16, 9.546, 16.88], [3.306, 3.08, 18.296], [5.157, 0.848, 22.491], [5.871, 3.921, 14.14], [5.089, 6.431, 15.631], [7.034, 10.056, 16.838], [6.852, 3.036, 18.361], [8.52, 1.869, 18.285], [-0.1, 5.778, 20.681], [3.4, 7.252, 22.066], [1.759, 0.601, 16.742], [8.653, 9.91, 20.959], [6.716, 2.195, 14.51], [7.123, 8.455, 18.45], [5.036, 4.386, 18.838], [0.705, 6.966, 13.426], [8.321, 6.965, 18.9], [8.65, 6.1, 22.499], [-0.098, 1.995, 22.069], [5.154, 9.913, 20.963], [10.065, 6.687, 16.682], [5.152, 6.104, 22.495], [4.651, 9.0, 16.37], [9.612, 3.998, 16.484], [1.621, 4.317, 18.715], [6.905, 0.527, 20.671], [5.152, 3.291, 22.443], [8.653, 3.287, 22.451], [1.651, 9.916, 20.959], [1.649, 8.543, 22.432], [-0.099, 8.504, 20.479], [6.903, 7.249, 22.068], [-0.099, 0.53, 20.673], [8.652, 4.659, 20.976], [6.912, 3.25, 20.49], [5.148, 8.545, 22.438], [1.642, 1.862, 18.478], [3.403, 8.504, 20.48], [8.522, 1.457, 15.214], [4.3, 4.94, 14.404], [2.737, 9.986, 18.042], [6.759, 4.696, 17.048], [5.14, 0.496, 17.202], [2.014, 7.367, 17.834], [6.907, 8.499, 20.481], [3.401, 5.777, 20.683], [3.506, 1.666, 16.668], [3.406, 0.53, 20.675], [5.152, 4.665, 20.973], [1.654, 3.29, 22.443], [5.296, 9.626, 18.838], [8.703, 4.331, 18.845], [-0.007, 1.68, 16.687], [-0.1, 7.251, 22.065], [7.293, 7.413, 16.649], [3.63, 8.275, 18.391], [8.651, 0.844, 22.489], [8.614, 9.742, 18.824], [6.904, 5.776, 20.682], [1.649, 4.663, 20.972], [3.404, 3.252, 20.486], [5.926, 7.992, 15.698], [8.537, 3.565, 13.785], [5.474, 0.755, 13.95], [5.165, 1.852, 18.7], [5.158, 5.455, 17.33], [0.79, 7.855, 16.694], [9.69, 2.803, 15.198], [0.673, 2.543, 14.344], [7.671, 7.749, 12.005], [1.974, 10.362, 14.892], [1.485, 7.639, 15.134], [0.915, 5.072, 13.828]]}, "run_times": ["melt and quench of 2 cells with the learned potential PET-MAD, 64 runs (156 atoms): 2,518 to 5,607 s each on 4 vCPUs (AMD EPYC, Intel Xeon).", "r²SCAN relaxation, 128 runs (156 atoms): 89 to 1,239 s each on 16 vCPUs (AMD EPYC, Intel Xeon).", "HSE06 single point, 3 runs (156 atoms): 444 to 1,556 s each on 16 vCPUs (AMD EPYC, Intel Xeon)."]}